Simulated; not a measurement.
{"formula": "BaCa2RhO5", "space_group": "Immm", "property": "magnetocrystalline anisotropy and orbital moments", "method": {"name": "r²SCAN with spin–orbit coupling, in the projected form, by second variation, and then self-consistently, without the spins' canting", "program": "dft", "known_error": "Our tests hardly cover such a crystal, and so don't give its error. r²SCAN has no unique form for spins that can tilt. On 60 random magnets with small cells, in the DFT code but with older PAW data and coarser k-meshes, the spin–orbit part in its multicollinear form, which we trust less, differed from the projected form's by a median of 21%, and had the other sign for 6."}, "notes": ["These values belong to the calculated collinear order, which may well not be the real one, and another order would have others.", "In the calculated order, spins are opposed in half of the Rh–Rh pairs at 3.77 Å. The real crystal's pattern can be another.", "With 4d and 5d ions we have set three insulators against measurements, whose sizes are uncertain by a factor of two or three. For SrRu₂O₆ and NaOsO₃ r²SCAN gave the measured easy axis, but a smaller size, by up to about five times, or fifteen with canting left out. For (NH₄)₂ReF₆, with rubidium standing in for its ammonium, it gave about twice the size that a powder's susceptibility suggests, and the other sign.", "The anisotropy is for 0 K, and includes the dipolar energy. We haven't tested the orbital moments against measurements.", "An element's sites are numbered as they come in the structure.", "The remaining notes are on the crystal's structure and ground state.", "r²SCAN can choose the wrong magnetic order, or give one to a crystal that really has none."], "caution": "The crystal's structure or ground state is in some doubt; see the notes after the results.", "structure": {"cell": {"a": 3.774, "b": 5.823, "c": 11.277}, "sites": [["Ba", "2a", 0, 0, 0], ["Ca", "4j", 0.5, 0, 0.2862], ["Rh", "2c", 0.5, 0.5, 0], ["O", "2d", 0.5, 0, 0.5], ["O", "8l", 0, 0.2344, 0.3648]], "relaxed_in": "r²SCAN", "starting_structure": "a calculated one, made by putting other elements into a structure from the Materials Project or the Crystallography Open Database and relaxing it with the learned potential PET-OMat"}, "values": {"anisotropy_constant_MJ_per_m3": 0.062, "anisotropy_energy_meV_per_magnetic_atom": 0.048, "hard_axis": "a", "direction_is_clear_of_the_known_error": false, "orbital_moments_μB": {"spins along c": {"Rh": 0.053, "O1": 0.009}, "spins along b": {"Rh": 0.048, "O1": 0.011}}}, "ground_state": {"method": "r²SCAN", "program": "dft", "energy_above_hull_meV_per_atom": 17, "magnetic_order": "antiferromagnetic"}, "notes_on_the_results": {"notes": ["These values may be far off, even in sign, since it is an insulator whose Rh has 3 of one spin's d orbitals, and 1 of the other's, over 80% full. If its 4d or 5d ion has four d electrons, as its orbitals' occupations suggest, spin–orbit coupling may really cancel the moment.", "Spin–orbit coupling is added to the collinear state by second variation, and then self-consistently. In r²SCAN the spin moments within atomic spheres are Rh ±0.42; O1 ±0.27 and 0.00 μB. Without spin–orbit coupling, and on a rough k-mesh, the gap is about 0.3 eV. With the coupling, the narrowest in the self-consistent runs is 0.19 eV.", "The easiest direction comes out as c. Spins along b cost 0.05 meV per magnetic atom more, and along a, the hardest, 5.01. The barrier between the first two is K = 0.06 MJ/m³. K is less than semilocal functionals usually miss by in an insulator, so which direction is easier isn't settled. The order has less symmetry than the crystal, and this is for the domain whose spins are reversed by the shortest step along [101] and kept by that along [1 0 −1].", "In meV per magnetic atom, the energy along b less that along c is made of +0.043 from spin–orbit coupling in second variation, +0.005 from making it self-consistent and +0.000 from the dipolar fields between the atoms (without a sample's shape). Half the change in each element's spin–orbit energy is Ba −0.003, Ca +0.002, Rh +0.109, O +0.000. That splits what two elements cause together equally between them, and would add up to the first part if second order were exact. Here the shares add up to +0.109, which is far from it, so they are at best a rough guide to which element causes the anisotropy.", "Orbital moments are means over a site's atoms, projected on orthogonalised (Löwdin) atomic orbitals, in second variation, and positive where parallel to the atom's spin.", "The dipolar part is summed over the spin density of the run without spin–orbit coupling. It leaves out each atom's field on itself, taking an atom to be all the points that lie nearest to it.", "In its projected form, r²SCAN sees the spin density only along the direction that is being tested, so a tilt of the spins away from that direction has no exchange field. Symmetry lets the spins cant when they lie along some of these directions. The projected form leaves out the energy of that canting, which can exceed the whole anisotropy, and reverse its sign. Second variation in the multicollinear form, which includes canting but can also give an ion a false anisotropy, above all one of spin ½, would make the whole energy along b less that along c +0.189 meV per magnetic atom, in place of +0.048.", "The finest k-mesh has 400 points, with a smearing of 0.05 eV. The directions are compared by their free energies at that smearing. The PAW data and the cutoff, of 594 eV, are the defaults of the DFT code.", "The remaining notes are on the crystal's structure and ground state.", "In its magnetic order, a distortion shifts atoms by up to 0.02 Å, which is averaged out in the structure that is given.", "Without a U, the gap in r²SCAN of a compound with moments on an open d shell can be several times too narrow.", "The ground state leaves out spin–orbit coupling, which is strong on Rh, and can change or remove the moments, and with them the order and any gap."]}, "run_times": {"this_property": ["r²SCAN single point (36 atoms, 50 k-points, spin-polarised): 35 s on 60 vCPUs (Intel Xeon).", "NumPy and SciPy, dipolar sum over the spin density: 20 s on 60 vCPUs (Intel Xeon).", "r²SCAN single point with force-theorem magnetic anisotropy, continued from the converged state, 2 runs (36 atoms, 50 k-points, spin-polarised): 60 s and 5.3 min (400-point k-mesh for the non-self-consistent bands) on 60 vCPUs (Intel Xeon).", "r²SCAN+SOC single point, 4 runs (36 atoms, 400 k-points, non-collinear): 4.8 to 6.2 min each on 60 vCPUs (Intel Xeon), summing to 21 min.", "r²SCAN single point with force-theorem magnetic anisotropy (36 atoms, 50 k-points, 400-point k-mesh for the non-self-consistent bands, spin-polarised): 4.1 min on 60 vCPUs (Intel Xeon).", "Together these used 32 vCPU-hours."]}}